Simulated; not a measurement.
{"formula": "Rb3CrNp3Se8", "space_group": "R-3m", "property": "orbital make-up of the electronic states", "method": {"name": "r²SCAN+rVV10, with Löwdin's projections of the states", "program": "our DFT code", "known_error": "In our tests on 61 crystals, our DFT code and VASP agreed within 0.05 eV on a centre and 1 point on a share nine times in ten, but another choice of orbitals often changes a share by 10 to 60% of itself, and typically moves a centre by 0.1 eV, or by 0.3 for an early metal's d and 0.7 for a metal's p."}, "notes": ["Our DFT code projects the states on free atoms' orbitals, made orthogonal by Löwdin's method, and our own script averages over energy, so counts and shares are approximate.", "A shell's centre is the mean energy of the middle 80% of its filled states, over all its element's atoms, and its marks are the means around their 10% and 90% points. Its count includes its share of the bonds, so a formally empty shell has one too.", "Energies are from the Fermi level, and states are counted down to −12 eV, or −17 for Rb 4p, Cr 3d, Np 6d and Se 4p. A shell may have gaps between its marks, so its centre is a mean and needn't be a level. Weight in a distant band can pull a mark far out, and the centre too.", "In reality the 5f states of Np are much changed by spin–orbit coupling and by correlation, which are left out, so their figures are only a rough guide.", "Densities of states are of both spins, and are converged to about 5%, except beside narrow peaks and in dips. Those at the Fermi level are averaged over about 0.1 eV, so beside a steep edge they take in its tail.", "The empty d shell of Rb isn't projected on, though those of Ca, Sr and Ba are. So the other atoms' figures take in part of that weight, and can read up to about a fifth higher than they would beside one of those three.", "The rest of the states lies in shells that aren't named, such as most elements' outer s, or in no orbital, as between the atoms. Most metals' empty p shells aren't projected on, so their neighbours' counts and shares take in part of that weight.", "The d shell of Np is wide enough to take in part of the neighbours' states, so its weight in the filled states and at the Fermi level can be too high.", "These states are calculated without spin–orbit coupling, which would split Rb 4p and Se 4p.", "The remaining notes are on the crystal's structure and ground state.", "A partly filled 5f shell has several states in r²SCAN, and a calculation can end in one that is up to 0.1 eV per atom above the lowest, with another gap and another ranking of the magnetic orders.", "The ground state's moments on neptunium are the spins alone, without the orbital moments that spin–orbit coupling brings. The real moments on neptunium, and their order, may be quite different, or they may vanish.", "r²SCAN puts the filled 5f levels of neptunium too high and the empty ones too low, which can close a gap, and then makes its magnetic order unreliable.", "Without a U, r²SCAN+rVV10 can turn an insulating sulfide or selenide with moments into a metal, as r²SCAN did GaV₄S₈ in our tests, though most such metals had no gap in HSE06 either.", "r²SCAN+rVV10 can give a metal moments that are too large, or that the real one lacks, and can choose the wrong order."], "caution": "The crystal's structure or ground state is in some doubt; see the notes after the results.", "values": {"filled_shells": {"Rb 4p": {"electrons_per_atom": 6.0, "centre_eV": -11.65, "lower_mark_eV": -12.1, "upper_mark_eV": -11.5}, "Cr 3d": {"electrons_per_atom": 4.6, "centre_eV": -2.48, "lower_mark_eV": -3.8, "upper_mark_eV": -1.5}, "Np 6d": {"electrons_per_atom": 2.1, "centre_eV": null, "lower_mark_eV": null, "upper_mark_eV": -2.0}, "Np 5f": {"electrons_per_atom": 4.1, "centre_eV": -0.95, "lower_mark_eV": -2.2, "upper_mark_eV": -0.4}, "Se 4p": {"electrons_per_atom": 4.7, "centre_eV": -2.72, "lower_mark_eV": -4.0, "upper_mark_eV": -1.6}}, "states_at_the_fermi_level_per_eV_per_atom": 0.18, "mean_states_per_eV_per_atom_in_ranges_from_the_fermi_level": {"−1.5 to 0 eV": 0.55, "−0.3 to 0 eV": 0.18, "0 to 0.3 eV": 0.22, "0 to 1.5 eV": 0.49}, "shares_at_the_fermi_level_percent": {"Np 5f": 69, "Se 4p": 20, "Np 6d": 8, "the rest": 2}, "states_at_the_fermi_level_per_eV_per_atom_of_its_element": {"Cr 3d": 0.011, "Np 6d": 0.073, "Np 5f": 0.61, "Se 4p": 0.067}}, "structure": {"cell": {"a": 8.233, "c": 24.276}, "sites": [["Rb", "9d", 0.5, 0, 0.5], ["Cr", "3a", 0, 0, 0], ["Np", "9e", 0.5, 0, 0], ["Se", "6c", 0, 0, 0.2657], ["Se", "18h", 0.1547, 0.8453, 0.0619]], "relaxed_in": "r²SCAN+rVV10", "starting_structure": "a calculated one from the Alexandria database"}, "ground_state": {"method": "r²SCAN+rVV10", "program": "our DFT code", "energy_above_hull_meV_per_atom": 43, "magnetic_order": "ferromagnetic", "kind_of_order_is_decided_in_this_method": false}, "notes_on_the_results": {"notes": ["Part of Np 6d lies far down, among the s bands, which pull its lower mark down to −12.9 eV, and can pull its centre too, which comes out at −4.29 eV, so neither is given as a value.", "Within 1.5 eV of the Fermi level the density of states, per eV and atom and averaged over about 0.1 eV, is highest (1.53) at +1.15 eV. Within 1.5 eV of the Fermi level it is lowest (0.008) at +0.40 eV.", "The remaining notes are on the crystal's structure and ground state.", "The magnetic order is undecided, since the lowest states are too close to rank with confidence.", "The Cr ions lie on a symmetry axis and, by a rough count from the net moment, may have their d level partly filled, and no run started from a Jahn–Teller distortion that alternates from ion to ion. So r²SCAN+rVV10 could have missed a gap that needs such a distortion, or an order of the orbitals or charges.", "Spin–orbit coupling takes the ground state's density of states at the Fermi level from 0.18 to 0.60 per eV per atom. So large a change may come from a sharp peak, and is then unreliable."]}, "run_times": {"this_property": ["Our DFT code, r²SCAN+rVV10 single point with density of states (15 atoms, 5×5×5 k-mesh, 10×10×10 k-mesh for the density of states, spin-polarised): 4.6 min on 16 vCPUs (Intel Xeon)."]}}